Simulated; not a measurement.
{"formula": "Ti11Co4Al9", "space_group": "Cmmm", "property": "orbital make-up of the electronic states", "method": {"name": "r²SCAN, with Löwdin's projections of the states", "program": "our DFT code", "known_error": "In our tests on 61 crystals, our DFT code and VASP agreed within 0.05 eV on a centre and 1 point on a share nine times in ten, but another choice of orbitals often changes a share by 10 to 60% of itself, and typically moves a centre by 0.1 eV, or by 0.3 for an early metal's d and 0.7 for a metal's p."}, "notes": ["Our DFT code projects the states on free atoms' orbitals, made orthogonal by Löwdin's method, and our own script averages over energy, so counts and shares are approximate.", "A shell's centre is the mean energy of the middle 80% of its filled states, over all its element's atoms, and its marks are the means around their 10% and 90% points. Its count includes its share of the bonds, so a formally empty shell has one too.", "Energies are from the Fermi level, and states are counted down to −12 eV, or −17 for Ti 3d and Al 3p. A shell may have gaps between its marks, so its centre is a mean and needn't be a level. Weight in a distant band can pull a mark far out, and the centre too.", "Densities of states are of both spins, and are converged to about 5%, except beside narrow peaks and in dips. Those at the Fermi level are averaged over about 0.1 eV, so beside a steep edge they take in its tail.", "The rest of the states lies in shells that aren't named, such as most elements' outer s, or in no orbital, as between the atoms. Most metals' empty p shells aren't projected on, so their neighbours' counts and shares take in part of that weight.", "The remaining notes are on the crystal's structure and ground state.", "r²SCAN puts the magnetic metals Cr, Fe and Co too low in energy beside many of their compounds, so one that has been made can seem unstable, most of all where that element is among its competing phases.", "r²SCAN can give a metal moments that are too large, or that the real one lacks, and can choose the wrong order."], "structure": {"cell": {"a": 12.777, "b": 19.068, "c": 2.967}, "sites": [["Ti", "2a", 0, 0, 0], ["Ti", "4g", 0.3148, 0, 0], ["Ti", "4i", 0, 0.1554, 0], ["Ti", "4i", 0, 0.3766, 0], ["Ti", "8p", 0.2386, 0.1754, 0], ["Co", "8q", 0.1542, 0.3972, 0.5], ["Al", "2c", 0.5, 0, 0.5], ["Al", "8q", 0.1038, 0.2631, 0.5], ["Al", "8q", 0.147, 0.0716, 0.5]], "relaxed_in": "r²SCAN", "starting_structure": "a calculated one from the Alexandria database"}, "values": {"filled_shells": {"Ti 3d": {"electrons_per_atom": 3.0, "centre_eV": -1.89, "lower_mark_eV": -4.3, "upper_mark_eV": -0.4}, "Co 3d": {"electrons_per_atom": 7.9, "centre_eV": -2.44, "lower_mark_eV": -3.6, "upper_mark_eV": -1.3}, "Al 3p": {"electrons_per_atom": 2.5, "centre_eV": -3.11, "lower_mark_eV": -6.4, "upper_mark_eV": -1.0}}, "states_at_the_fermi_level_per_eV_per_atom": 0.48, "mean_states_per_eV_per_atom_in_ranges_from_the_fermi_level": {"−1.5 to 0 eV": 0.67, "−0.3 to 0 eV": 0.52, "0 to 0.3 eV": 0.62, "0 to 1.5 eV": 1.02}, "shares_at_the_fermi_level_percent": {"Ti 3d": 71, "Co 3d": 10, "Al 3p": 10, "the rest": 9}, "states_at_the_fermi_level_per_eV_per_atom_of_its_element": {"Ti 3d": 0.74, "Co 3d": 0.3, "Al 3p": 0.12}}, "ground_state": {"method": "r²SCAN", "program": "our DFT code", "energy_above_hull_meV_per_atom": 16, "magnetic_order": "antiferromagnetic"}, "notes_on_the_results": {"notes": ["Within 1.5 eV of the Fermi level the density of states, per eV and atom and averaged over about 0.1 eV, is highest (1.45) at +1.35 eV. Within 1.5 eV of the Fermi level it is lowest (0.48) at −0.05 eV."]}, "run_times": {"this_property": ["Our DFT code, r²SCAN single point with density of states (24 atoms, 192 k-points, 1,078-point k-mesh for the density of states, spin-polarised): 14 min on 16 vCPUs (Intel Xeon)."]}}